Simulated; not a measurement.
{"formula": "La2Pd2Ge", "space_group": "C2/c", "property": "orbital make-up of the electronic states", "method": {"name": "r²SCAN, with Löwdin's projections of the states", "program": "our DFT code", "known_error": "In our tests on 61 crystals, our DFT code and VASP agreed within 0.05 eV on a centre and 1 point on a share nine times in ten, but another choice of orbitals often changes a share by 10 to 60% of itself, and typically moves a centre by 0.1 eV, or by 0.3 for an early metal's d and 0.7 for a metal's p."}, "notes": ["Our DFT code projects the states on free atoms' orbitals, made orthogonal by Löwdin's method, and our own script averages over energy, so counts and shares are approximate.", "A shell's centre is the mean energy of the middle 80% of its filled states, over all its element's atoms, and its marks are the means around their 10% and 90% points. Its count includes its share of the bonds, so a formally empty shell has one too.", "Energies are from the Fermi level, and states are counted down to −12 eV, or −17 for La 5d, Ge 4s and Ge 4p. A shell may have gaps between its marks, so its centre is a mean and needn't be a level. Weight in a distant band can pull a mark far out, and the centre too.", "Densities of states are of both spins, and are converged to about 5%, except beside narrow peaks and in dips. Those at the Fermi level are averaged over about 0.1 eV, so beside a steep edge they take in its tail.", "The rest of the states lies in shells that aren't named, such as most elements' outer s, or in no orbital, as between the atoms. Most metals' empty p shells aren't projected on, so their neighbours' counts and shares take in part of that weight.", "The d shell of La is wide enough to take in part of the neighbours' states, so its weight in the filled states and at the Fermi level can be too high.", "The f shell of La is empty in the free atom, so its count is mixed in from other states, and its weight in the filled states and at the Fermi level depends much on the projection."], "caution": "The crystal's structure or ground state is in some doubt; see the notes after the results.", "structure": {"cell": {"a": 9.962, "b": 5.626, "c": 8.417, "beta": 106.32}, "sites": [["La", "8f", 0.1504, 0.1513, 0.1514], ["Pd", "8f", 0.129, 0.3724, 0.4954], ["Ge", "4e", 0, 0.6837, 0.25]], "relaxed_in": "r²SCAN", "starting_structure": "a calculated one from the Alexandria database"}, "values": {"filled_shells": {"La 5d": {"electrons_per_atom": 2.1, "centre_eV": -2.51, "lower_mark_eV": -5.5, "upper_mark_eV": -0.5}, "La 4f": {"electrons_per_atom": 0.2, "centre_eV": -2.07, "lower_mark_eV": -4.1, "upper_mark_eV": -0.4}, "Pd 4d": {"electrons_per_atom": 9.2, "centre_eV": -3.5, "lower_mark_eV": -4.4, "upper_mark_eV": -2.3}, "Ge 4s": {"electrons_per_atom": 1.4, "centre_eV": -8.55, "lower_mark_eV": -9.0, "upper_mark_eV": -4.5}, "Ge 4p": {"electrons_per_atom": 3.0, "centre_eV": -2.38, "lower_mark_eV": -4.5, "upper_mark_eV": -0.5}}, "states_at_the_fermi_level_per_eV_per_atom": 0.24, "mean_states_per_eV_per_atom_in_ranges_from_the_fermi_level": {"−1.5 to 0 eV": 0.54, "−0.3 to 0 eV": 0.32, "0 to 0.3 eV": 0.51, "0 to 1.5 eV": 0.89}, "shares_at_the_fermi_level_percent": {"La 5d": 55, "Ge 4p": 14, "Pd 4d": 14, "La 4f": 6, "Ge 4s": 1, "the rest": 10}, "states_at_the_fermi_level_per_eV_per_atom_of_its_element": {"La 5d": 0.34, "La 4f": 0.034, "Pd 4d": 0.084, "Ge 4s": 0.012, "Ge 4p": 0.17}}, "ground_state": {"method": "r²SCAN", "program": "our DFT code", "energy_above_hull_meV_per_atom": 41, "magnetic_order": "none"}, "notes_on_the_results": {"notes": ["Within 1.5 eV of the Fermi level the density of states, per eV and atom and averaged over about 0.1 eV, is highest (1.16) at the upper end of that range. Within 1.5 eV of the Fermi level it is lowest (0.24) at −0.05 eV.", "The remaining notes are on the crystal's structure and ground state.", "Learned potentials relaxed some other structures of this formula and put them higher, and DFT didn't calculate them, so one may still be lower."]}, "run_times": {"this_property": ["Our DFT code, r²SCAN single point with density of states (10 atoms, 320 k-points, 1,568-point k-mesh for the density of states): 57 s on 16 vCPUs (AMD EPYC)."]}}